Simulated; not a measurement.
{"formula": "MgIn2Te4", "space_group": "I-4", "property": "band gap under pressure", "method": {"name": "r²SCAN+rVV10, from cells of slightly less and more volume with the shape and atoms relaxed, at 0 K", "program": "dft", "known_error": "In our tests of r²SCAN on nine mostly stiff crystals without moments, the gap's dE/d ln V was on average 1.0 eV from the measured one and its dE/dP 7 meV per GPa, though a soft crystal's error per GPa can be many times that."}, "notes": ["The slopes leave out spin–orbit coupling, which can change them.", "The remaining notes are on the crystal's structure and ground state.", "The gap in r²SCAN+rVV10 is typically 20 to 30% too narrow, by our tests.", "With spin–orbit coupling a gap in r²SCAN+rVV10 is usually too narrow, so it needn't be nearer the real one than the gap without."], "caution": "Some of these results are doubtful; see the notes after them.", "structure": {"cell": {"a": 6.28, "c": 12.486}, "sites": [["Mg", "2a", 0, 0, 0], ["In", "2b", 0, 0, 0.5], ["In", "2c", 0, 0.5, 0.25], ["Te", "8g", 0.2273, 0.273, 0.6359]], "relaxed_in": "r²SCAN+rVV10", "starting_structure": "a calculated one from the Materials Project"}, "values": {"gap_slope_with_pressure_meV_per_GPa": null, "gap_slope_with_log_volume_eV": null, "least_direct_gap_slope_with_log_volume_eV": null, "hydrostatic_bulk_modulus_GPa": 27.6}, "ground_state": {"method": "r²SCAN+rVV10", "program": "dft", "energy_above_hull_meV_per_atom": 0, "band_gap_eV": 1.7, "band_gap_with_spin_orbit_eV": 1.43, "magnetic_order": "none"}, "notes_on_the_results": {"notes": ["With 2% less and more volume (steps of 0.02 in ln V), and the shape and atoms relaxed, the pressure changes by +0.58 and −0.52 GPa, which is a bulk modulus of 27.6 GPa. Each 1% of volume changes a by 0.38% and c by 0.24%.", "The r²SCAN+rVV10 gap changes by +6 meV when squeezed and by −15 meV when stretched. Those make no single slope. The squeezed side alone gives a dE/d ln V of −0.28 eV and the stretched side −0.73, and neither counts as a result.", "The least direct gap changes by +6 meV when squeezed and by −15 meV when stretched. Those make no single slope. The squeezed side alone gives a dE/d ln V of −0.28 eV and the stretched side −0.73, and neither counts as a result."]}, "run_times": {"this_property": ["r²SCAN+rVV10 relaxation in a fixed cell, 5 runs (7 atoms, 144 k-points): from 8 s (1 step) to 12 s (4 steps) on 16 vCPUs (AMD EPYC), summing to 49 s.", "r²SCAN+rVV10 single point with band energies, 3 runs (7 atoms, 36 k-points, bands at 37 k-points): 18 to 19 s each on 4 vCPUs (AMD EPYC), summing to 55 s.", "Together these used 17 vCPU-minutes."]}}